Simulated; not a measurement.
{"formula": "C4H6N4O", "space_group": "P2_1/c", "property": "refractive index and optical absorption", "method": {"name": "r²SCAN+rVV10 by independent particles, moved to HSE06's gap, without excitons, local fields, phonons or spin–orbit coupling", "program": "dft", "known_error": "In our tests on three crystals of molecules or rare-gas atoms the refractive index was 6 to 9% too high, partly because their relaxed cells are denser than the measured ones."}, "notes": ["Local fields, which are strong in a molecule or a molecular ion, would lower the index most along its bonds, and can halve the birefringence, though they hardly changed a carbonate's.", "The onsets rest on HSE06's gap, which is too narrow in such crystals, and leave out excitons, which lower a real edge and so take back much of that error, or reverse it. In our two tests, that gap lay 0.3 and 0.4 eV above the measured edge of absorption.", "Coordinates of k are in the reciprocal axes of the conventional cell.", "The remaining notes are on the crystal's structure and ground state.", "In a crystal of molecules, the gap in r²SCAN+rVV10 was typically 35 to 45% narrower than by G₀W₀ in our tests."], "caution": "The crystal's structure or ground state is in some doubt; see the notes after the results.", "structure": {"cell": {"a": 5.002, "b": 13.117, "c": 8.495, "beta": 96.86}, "sites": [["C", "4e", 0.0549, 0.1072, 0.3567], ["C", "4e", 0.1405, 0.148, 0.5048], ["C", "4e", 0.1701, 0.6514, 0.242], ["C", "4e", 0.2056, 0.0297, 0.2967], ["H", "4e", 0.0728, 0.1118, 1.0029], ["H", "4e", 0.2134, 0.1328, 0.8335], ["H", "4e", 0.2384, 0.0184, 0.9198], ["H", "4e", 0.2648, 0.751, 0.0697], ["H", "4e", 0.4127, 0.1157, 0.0078], ["H", "4e", 0.461, 0.7405, 0.7528], ["O", "4e", 0.2291, 0.6233, 0.3854], ["N", "4e", 0.2071, 0.1869, 0.6266], ["N", "4e", 0.2339, 0.0958, 0.9417], ["N", "4e", 0.3149, 0.7233, 0.1804], ["N", "4e", 0.3252, 0.5343, 0.741]], "relaxed_in": "r²SCAN+rVV10", "starting_structure": "a measured one from the Crystallography Open Database"}, "values": {"refractive_index_at_long_wavelengths": 1.74, "electronic_permittivity": 3.03, "refractive_index_at_589_nm": 1.78, "refractive_index_at_589_nm_by_polarisation": {"at 12° from a": 1.68, "along b": 1.75, "at 19° from c": 1.9}, "birefringence_at_long_wavelengths": 0.193, "birefringence_at_589_nm": 0.211, "abbe_number": 28, "onset_of_direct_absorption_at_1_per_μm_eV": 5.05, "onset_above_band_gap_eV": 0.05, "onset_of_direct_absorption_at_10_per_μm_eV": 5.18, "direct_absorption_at_589_nm_per_μm": 0, "efficiency_of_an_ideal_solar_cell_0.5_μm_thick_by_direct_absorption_percent": 0.0}, "ground_state": {"method": "r²SCAN+rVV10", "program": "dft", "energy_above_hull_meV_per_atom": 158, "magnetic_order": "none"}, "notes_on_the_results": {"notes": ["Every transition is moved up by 0.92 eV, which makes the least direct gap 5.05 eV, as in HSE06. The band gap in HSE06 is 4.99 eV, and without phonons nothing is absorbed between the two.", "The transition across r²SCAN+rVV10's least direct gap, at a point near k = (0.33, 0, 0.22), is weak: its Kane energy 2|p|²/m is 0.14 eV, as a mean over polarisations. The first transition at that point whose mean Kane energy is 1 eV or more lies 0.49 eV higher.", "Some polarisation reaches 1 per μm at 5.05 eV, and at 5.26 eV all of them do, a spread of 0.22 eV. The first polarisation lies along b and the last at 36° from c, 90° apart.", "Up to 12 eV, the mean ε₂, smoothed by 0.1 eV, has 6 peaks, of which the lowest in energy and the most prominent are 3.0 at 5.7 eV, 7.0 at 6.4 eV, 3.3 at 8.2 eV and 2.9 at 9.9 eV.", "The remaining notes are on the crystal's structure and ground state.", "Another structure of this formula, a measured one (COD 2018079) in space group P2_1/c too, made of separate C₄H₆ON₄ molecules, lies 97 meV per atom below the crystal."]}, "run_times": {"this_property": ["HSE06 single point with band energies (60 atoms, 12 k-points, bands at 8 k-points): 16 s on 16 vCPUs (AMD EPYC).", "r²SCAN+rVV10 single point with independent-particle optics (60 atoms, 36 k-points, 18-point k-mesh for the optics, 235 bands, k·p interpolation between the k-points): 43 s on 16 vCPUs (Intel Xeon).", "r²SCAN+rVV10 single point with independent-particle optics (60 atoms, 36 k-points, 1 k-point for the optics, 89 empty bands): 22 s on 16 vCPUs (Intel Xeon).", "Together these used 22 vCPU-minutes."]}}